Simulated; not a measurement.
{"series": "the dangling bonds of one stack, in a stack of HfO₂/nitrided SiO₂ on Si(001)", "what_changes": "its site", "about": "These values are gathered from the members' own records, and the series may have further members that aren't given here. A pair of members is compared in the methods that have both. The methods disagree on it if two put it in opposite orders, each by more than any stated margin, and it's otherwise too close to tell if one is within that margin. Signs are counted likewise. A percentage is null where the mean size is within the margin. Agreement between methods doesn't show that they're right.", "quantities": [{"quantity": "the level +1/0, in eV over the valence edge of Si", "methods_and_checks": ["Plane-wave PAW DFT, with waves that fade out about a cutoff of 510 eV and end at 561, the one k-point (¼, ¼, ¼) and 0.01 eV of Gaussian smearing. The meta-GGA r²SCAN and the screened hybrid HSE06 each relaxed all the atoms, at a fixed lattice. Each cell is a periodic stack of 200 to 350 atoms or so, and a charge's images are corrected for in a model of layered dielectrics. Each charge has the lowest form that a search found near that site with the charge kept at the defect. Where a level lies outside the stack's gap, one of its charges is only metastable, and may lie several eV over a form that gives its carrier to the bands. A layer's band edges are calculated apart, in the same functional on a k-mesh, and lined up by the potential at its inner atoms. They are the bulk material's, and lack a thin layer's confinement, though a monolayer's are those of the lone sheet. A crystal's have r²SCAN's shift from spin–orbit coupling, which nothing else has, and a glass's lie in the tails of its bands. Against 10 measured levels of dangling bonds at Si and SiC under SiO₂, HSE06 was 0.58 eV off on average (28% of the gap). That failed our check, as it did no better between like cases than predicting no change. On Si its +1/0 levels were on average 0.31 eV too low (28%), and its 0/−1 levels 0.13 eV too high (12%). On SiC those of a C adatom over a second-layer C, which may not be the measured centre, were 2.01 eV too high (62%). Against 46 measured levels of main-group defects in bulk crystals, placed in the middle of such stacks' channels, HSE06 gave a value for 43, and was 0.13 eV off on average (7% of the gap). That missed our marks, but beat predicting no change between like cases. Against 24 measured levels of transition metals placed likewise, HSE06 was 0.18 eV off on average (13% of the gap). That passed our check. Against 9 measured levels in insulators, which are less surely assigned, HSE06 gave a value for 7, and was 0.54 eV off on average (8% of the insulator's calculated gap), mostly too low. That missed our marks, but beat predicting no change between like cases. Against 36 measured valence offsets at insulators, HSE06 was 0.73 eV off on average (36% of their size), mostly too low. That missed our marks, but beat predicting no change between like cases. HSE06's isotropic hyperfine couplings were a median of 22% from 9 measured ones. That missed our marks, but beat predicting no change between like cases."], "members": [{"member": "a dangling bond on Si, backed by three Si, 0.5 Å into the Si from interface 4, the lower (001) face of Si under SiO₂ (at H114)", "HSE06": 0.01, "HISS": 0.09, "TASK": -0.08}, {"member": "a dangling bond on Si, backed by three Si, 1.1 Å into the Si from interface 1, the upper (001) face of Si under SiO₂ (at H107)", "HSE06": 0.4, "HISS": 0.56, "TASK": 0.13, "r²SCAN": 0.11}, {"member": "a dangling bond on Si, backed by two Si and one O, 0.4 Å into the Si from interface 1, the upper (001) face of Si under SiO₂ (at H101)", "HSE06": 0.29, "HISS": 0.41, "TASK": -0.11, "r²SCAN": 0.01}, {"member": "a dangling bond on Si, backed by two Si and one O, 0.4 Å into the Si from interface 4, the lower (001) face of Si under SiO₂ (at H116)", "HSE06": 0.24, "HISS": 0.34, "TASK": -0.15, "r²SCAN": -0.03}], "agreement": {"margin": 0.05, "HISS against HSE06": {"on_each_member's_sign": {"agree": 3, "disagree": 0, "too_close_to_tell": 1}, "on_each_pair's_order": {"agree": 5, "disagree": 0, "too_close_to_tell": 1}, "mean_difference": 0.115, "mean_absolute_difference_as_percent_of_the_mean_size": 48.9, "mean_absolute_difference_in_changes_between_members_as_percent_of_their_mean_size": 21.3}, "TASK against HSE06": {"on_each_member's_sign": {"agree": 1, "disagree": 2, "too_close_to_tell": 1}, "on_each_pair's_order": {"agree": 3, "disagree": 1, "too_close_to_tell": 2}, "mean_difference": -0.287, "mean_absolute_difference_as_percent_of_the_mean_size": 122.3, "mean_absolute_difference_in_changes_between_members_as_percent_of_their_mean_size": 86.1}, "r²SCAN against HSE06": {"on_each_member's_sign": {"agree": 1, "disagree": 0, "too_close_to_tell": 2}, "on_each_pair's_order": {"agree": 2, "disagree": 0, "too_close_to_tell": 1}, "mean_difference": -0.28, "mean_absolute_difference_as_percent_of_the_mean_size": 90.3, "mean_absolute_difference_in_changes_between_members_as_percent_of_their_mean_size": 12.5}}}, {"quantity": "the level 0/−1, in eV over the valence edge of Si", "methods_and_checks": ["Plane-wave PAW DFT, with waves that fade out about a cutoff of 510 eV and end at 561, the one k-point (¼, ¼, ¼) and 0.01 eV of Gaussian smearing. The meta-GGA r²SCAN and the screened hybrid HSE06 each relaxed all the atoms, at a fixed lattice. Each cell is a periodic stack of 200 to 350 atoms or so, and a charge's images are corrected for in a model of layered dielectrics. Each charge has the lowest form that a search found near that site with the charge kept at the defect. Where a level lies outside the stack's gap, one of its charges is only metastable, and may lie several eV over a form that gives its carrier to the bands. A layer's band edges are calculated apart, in the same functional on a k-mesh, and lined up by the potential at its inner atoms. They are the bulk material's, and lack a thin layer's confinement, though a monolayer's are those of the lone sheet. A crystal's have r²SCAN's shift from spin–orbit coupling, which nothing else has, and a glass's lie in the tails of its bands. Against 10 measured levels of dangling bonds at Si and SiC under SiO₂, HSE06 was 0.58 eV off on average (28% of the gap). That failed our check, as it did no better between like cases than predicting no change. On Si its +1/0 levels were on average 0.31 eV too low (28%), and its 0/−1 levels 0.13 eV too high (12%). On SiC those of a C adatom over a second-layer C, which may not be the measured centre, were 2.01 eV too high (62%). Against 46 measured levels of main-group defects in bulk crystals, placed in the middle of such stacks' channels, HSE06 gave a value for 43, and was 0.13 eV off on average (7% of the gap). That missed our marks, but beat predicting no change between like cases. Against 24 measured levels of transition metals placed likewise, HSE06 was 0.18 eV off on average (13% of the gap). That passed our check. Against 9 measured levels in insulators, which are less surely assigned, HSE06 gave a value for 7, and was 0.54 eV off on average (8% of the insulator's calculated gap), mostly too low. That missed our marks, but beat predicting no change between like cases. Against 36 measured valence offsets at insulators, HSE06 was 0.73 eV off on average (36% of their size), mostly too low. That missed our marks, but beat predicting no change between like cases. HSE06's isotropic hyperfine couplings were a median of 22% from 9 measured ones. That missed our marks, but beat predicting no change between like cases."], "members": [{"member": "a dangling bond on Si, backed by three Si, 0.5 Å into the Si from interface 4, the lower (001) face of Si under SiO₂ (at H114)", "HSE06": 0.92, "HISS": 1.25, "TASK": 0.79, "r²SCAN": 0.68}, {"member": "a dangling bond on Si, backed by three Si, 1.1 Å into the Si from interface 1, the upper (001) face of Si under SiO₂ (at H107)", "HSE06": 0.72, "HISS": 1.05, "TASK": 0.42, "r²SCAN": 0.47}, {"member": "a dangling bond on Si, backed by two Si and one O, 0.4 Å into the Si from interface 1, the upper (001) face of Si under SiO₂ (at H101)", "HSE06": 1.11, "HISS": 1.48, "TASK": 0.94, "r²SCAN": 0.85}, {"member": "a dangling bond on Si, backed by two Si and one O, 0.4 Å into the Si from interface 4, the lower (001) face of Si under SiO₂ (at H116)", "HSE06": 1.09, "HISS": 1.45, "TASK": 0.84, "r²SCAN": 0.84}], "agreement": {"margin": 0.05, "HISS against HSE06": {"on_each_member's_sign": {"agree": 4, "disagree": 0}, "on_each_pair's_order": {"agree": 5, "disagree": 0, "too_close_to_tell": 1}, "mean_difference": 0.347, "mean_absolute_difference_as_percent_of_the_mean_size": 36.2, "mean_absolute_difference_in_changes_between_members_as_percent_of_their_mean_size": 11.2}, "TASK against HSE06": {"on_each_member's_sign": {"agree": 4, "disagree": 0}, "on_each_pair's_order": {"agree": 4, "disagree": 0, "too_close_to_tell": 2}, "mean_difference": -0.213, "mean_absolute_difference_as_percent_of_the_mean_size": 22.1, "mean_absolute_difference_in_changes_between_members_as_percent_of_their_mean_size": 44.0}, "r²SCAN against HSE06": {"on_each_member's_sign": {"agree": 4, "disagree": 0}, "on_each_pair's_order": {"agree": 5, "disagree": 0, "too_close_to_tell": 1}, "mean_difference": -0.25, "mean_absolute_difference_as_percent_of_the_mean_size": 26.0, "mean_absolute_difference_in_changes_between_members_as_percent_of_their_mean_size": 4.5}}}, {"quantity": "the formation energy of charge +1, in eV, from the site with its H, with atoms exchanged with their elements and the Fermi level at the valence edge of Si", "methods_and_checks": ["Plane-wave PAW DFT, with waves that fade out about a cutoff of 510 eV and end at 561, the one k-point (¼, ¼, ¼) and 0.01 eV of Gaussian smearing. The meta-GGA r²SCAN and the screened hybrid HSE06 each relaxed all the atoms, at a fixed lattice. Each cell is a periodic stack of 200 to 350 atoms or so, and a charge's images are corrected for in a model of layered dielectrics. Each charge has the lowest form that a search found near that site with the charge kept at the defect. Where a level lies outside the stack's gap, one of its charges is only metastable, and may lie several eV over a form that gives its carrier to the bands. A layer's band edges are calculated apart, in the same functional on a k-mesh, and lined up by the potential at its inner atoms. They are the bulk material's, and lack a thin layer's confinement, though a monolayer's are those of the lone sheet. A crystal's have r²SCAN's shift from spin–orbit coupling, which nothing else has, and a glass's lie in the tails of its bands. Against 10 measured levels of dangling bonds at Si and SiC under SiO₂, HSE06 was 0.58 eV off on average (28% of the gap). That failed our check, as it did no better between like cases than predicting no change. On Si its +1/0 levels were on average 0.31 eV too low (28%), and its 0/−1 levels 0.13 eV too high (12%). On SiC those of a C adatom over a second-layer C, which may not be the measured centre, were 2.01 eV too high (62%). Against 46 measured levels of main-group defects in bulk crystals, placed in the middle of such stacks' channels, HSE06 gave a value for 43, and was 0.13 eV off on average (7% of the gap). That missed our marks, but beat predicting no change between like cases. Against 24 measured levels of transition metals placed likewise, HSE06 was 0.18 eV off on average (13% of the gap). That passed our check. Against 9 measured levels in insulators, which are less surely assigned, HSE06 gave a value for 7, and was 0.54 eV off on average (8% of the insulator's calculated gap), mostly too low. That missed our marks, but beat predicting no change between like cases. Against 36 measured valence offsets at insulators, HSE06 was 0.73 eV off on average (36% of their size), mostly too low. That missed our marks, but beat predicting no change between like cases. HSE06's isotropic hyperfine couplings were a median of 22% from 9 measured ones. That missed our marks, but beat predicting no change between like cases."], "members": [{"member": "a dangling bond on Si, backed by three Si, 0.5 Å into the Si from interface 4, the lower (001) face of Si under SiO₂ (at H114)", "HSE06": 1.03, "HISS": 1.03}, {"member": "a dangling bond on Si, backed by three Si, 1.1 Å into the Si from interface 1, the upper (001) face of Si under SiO₂ (at H107)", "HSE06": 0.31, "HISS": 0.23, "r²SCAN": 0.57}, {"member": "a dangling bond on Si, backed by two Si and one O, 0.4 Å into the Si from interface 1, the upper (001) face of Si under SiO₂ (at H101)", "HSE06": 1.07, "HISS": 1.04, "r²SCAN": 1.3}, {"member": "a dangling bond on Si, backed by two Si and one O, 0.4 Å into the Si from interface 4, the lower (001) face of Si under SiO₂ (at H116)", "HSE06": 1.14, "HISS": 1.11, "r²SCAN": 1.36}], "agreement": {"margin": 0.05, "all methods": {"on_each_member's_sign": {"agree": 4, "disagree": 0}, "on_each_pair's_order": {"agree": 5, "disagree": 0, "too_close_to_tell": 1}}, "HISS against HSE06": {"on_each_member's_sign": {"agree": 4, "disagree": 0}, "on_each_pair's_order": {"agree": 5, "disagree": 0, "too_close_to_tell": 1}, "mean_difference": -0.035, "mean_absolute_difference_as_percent_of_the_mean_size": 3.9, "mean_absolute_difference_in_changes_between_members_as_percent_of_their_mean_size": 9.5}, "r²SCAN against HSE06": {"on_each_member's_sign": {"agree": 3, "disagree": 0}, "on_each_pair's_order": {"agree": 3, "disagree": 0}, "mean_difference": 0.237, "mean_absolute_difference_as_percent_of_the_mean_size": 28.2, "mean_absolute_difference_in_changes_between_members_as_percent_of_their_mean_size": 4.8}}}, {"quantity": "the formation energy of charge 0, in eV, from the site with its H, with atoms exchanged with their elements", "methods_and_checks": ["Plane-wave PAW DFT, with waves that fade out about a cutoff of 510 eV and end at 561, the one k-point (¼, ¼, ¼) and 0.01 eV of Gaussian smearing. The meta-GGA r²SCAN and the screened hybrid HSE06 each relaxed all the atoms, at a fixed lattice. Each cell is a periodic stack of 200 to 350 atoms or so, and a charge's images are corrected for in a model of layered dielectrics. Each charge has the lowest form that a search found near that site with the charge kept at the defect. Where a level lies outside the stack's gap, one of its charges is only metastable, and may lie several eV over a form that gives its carrier to the bands. A layer's band edges are calculated apart, in the same functional on a k-mesh, and lined up by the potential at its inner atoms. They are the bulk material's, and lack a thin layer's confinement, though a monolayer's are those of the lone sheet. A crystal's have r²SCAN's shift from spin–orbit coupling, which nothing else has, and a glass's lie in the tails of its bands. Against 10 measured levels of dangling bonds at Si and SiC under SiO₂, HSE06 was 0.58 eV off on average (28% of the gap). That failed our check, as it did no better between like cases than predicting no change. On Si its +1/0 levels were on average 0.31 eV too low (28%), and its 0/−1 levels 0.13 eV too high (12%). On SiC those of a C adatom over a second-layer C, which may not be the measured centre, were 2.01 eV too high (62%). Against 46 measured levels of main-group defects in bulk crystals, placed in the middle of such stacks' channels, HSE06 gave a value for 43, and was 0.13 eV off on average (7% of the gap). That missed our marks, but beat predicting no change between like cases. Against 24 measured levels of transition metals placed likewise, HSE06 was 0.18 eV off on average (13% of the gap). That passed our check. Against 9 measured levels in insulators, which are less surely assigned, HSE06 gave a value for 7, and was 0.54 eV off on average (8% of the insulator's calculated gap), mostly too low. That missed our marks, but beat predicting no change between like cases. Against 36 measured valence offsets at insulators, HSE06 was 0.73 eV off on average (36% of their size), mostly too low. That missed our marks, but beat predicting no change between like cases. HSE06's isotropic hyperfine couplings were a median of 22% from 9 measured ones. That missed our marks, but beat predicting no change between like cases."], "members": [{"member": "a dangling bond on Si, backed by three Si, 0.5 Å into the Si from interface 4, the lower (001) face of Si under SiO₂ (at H114)", "HSE06": 1.04, "HISS": 1.12, "r²SCAN": 0.98}, {"member": "a dangling bond on Si, backed by three Si, 1.1 Å into the Si from interface 1, the upper (001) face of Si under SiO₂ (at H107)", "HSE06": 0.71, "HISS": 0.79, "r²SCAN": 0.68}, {"member": "a dangling bond on Si, backed by two Si and one O, 0.4 Å into the Si from interface 1, the upper (001) face of Si under SiO₂ (at H101)", "HSE06": 1.36, "HISS": 1.44, "r²SCAN": 1.31}, {"member": "a dangling bond on Si, backed by two Si and one O, 0.4 Å into the Si from interface 4, the lower (001) face of Si under SiO₂ (at H116)", "HSE06": 1.38, "HISS": 1.45, "r²SCAN": 1.33}], "agreement": {"margin": 0.05, "all methods": {"on_each_member's_sign": {"agree": 4, "disagree": 0}, "on_each_pair's_order": {"agree": 5, "disagree": 0, "too_close_to_tell": 1}}, "HISS against HSE06": {"on_each_member's_sign": {"agree": 4, "disagree": 0}, "on_each_pair's_order": {"agree": 5, "disagree": 0, "too_close_to_tell": 1}, "mean_difference": 0.0775, "mean_absolute_difference_as_percent_of_the_mean_size": 6.9, "mean_absolute_difference_in_changes_between_members_as_percent_of_their_mean_size": 1.3}, "r²SCAN against HSE06": {"on_each_member's_sign": {"agree": 4, "disagree": 0}, "on_each_pair's_order": {"agree": 5, "disagree": 0, "too_close_to_tell": 1}, "mean_difference": -0.0475, "mean_absolute_difference_as_percent_of_the_mean_size": 4.2, "mean_absolute_difference_in_changes_between_members_as_percent_of_their_mean_size": 3.9}}}, {"quantity": "the formation energy of charge −1, in eV, from the site with its H, with atoms exchanged with their elements and the Fermi level at the valence edge of Si", "methods_and_checks": ["Plane-wave PAW DFT, with waves that fade out about a cutoff of 510 eV and end at 561, the one k-point (¼, ¼, ¼) and 0.01 eV of Gaussian smearing. The meta-GGA r²SCAN and the screened hybrid HSE06 each relaxed all the atoms, at a fixed lattice. Each cell is a periodic stack of 200 to 350 atoms or so, and a charge's images are corrected for in a model of layered dielectrics. Each charge has the lowest form that a search found near that site with the charge kept at the defect. Where a level lies outside the stack's gap, one of its charges is only metastable, and may lie several eV over a form that gives its carrier to the bands. A layer's band edges are calculated apart, in the same functional on a k-mesh, and lined up by the potential at its inner atoms. They are the bulk material's, and lack a thin layer's confinement, though a monolayer's are those of the lone sheet. A crystal's have r²SCAN's shift from spin–orbit coupling, which nothing else has, and a glass's lie in the tails of its bands. Against 10 measured levels of dangling bonds at Si and SiC under SiO₂, HSE06 was 0.58 eV off on average (28% of the gap). That failed our check, as it did no better between like cases than predicting no change. On Si its +1/0 levels were on average 0.31 eV too low (28%), and its 0/−1 levels 0.13 eV too high (12%). On SiC those of a C adatom over a second-layer C, which may not be the measured centre, were 2.01 eV too high (62%). Against 46 measured levels of main-group defects in bulk crystals, placed in the middle of such stacks' channels, HSE06 gave a value for 43, and was 0.13 eV off on average (7% of the gap). That missed our marks, but beat predicting no change between like cases. Against 24 measured levels of transition metals placed likewise, HSE06 was 0.18 eV off on average (13% of the gap). That passed our check. Against 9 measured levels in insulators, which are less surely assigned, HSE06 gave a value for 7, and was 0.54 eV off on average (8% of the insulator's calculated gap), mostly too low. That missed our marks, but beat predicting no change between like cases. Against 36 measured valence offsets at insulators, HSE06 was 0.73 eV off on average (36% of their size), mostly too low. That missed our marks, but beat predicting no change between like cases. HSE06's isotropic hyperfine couplings were a median of 22% from 9 measured ones. That missed our marks, but beat predicting no change between like cases."], "members": [{"member": "a dangling bond on Si, backed by three Si, 0.5 Å into the Si from interface 4, the lower (001) face of Si under SiO₂ (at H114)", "HSE06": 1.96, "HISS": 2.37, "r²SCAN": 1.66}, {"member": "a dangling bond on Si, backed by three Si, 1.1 Å into the Si from interface 1, the upper (001) face of Si under SiO₂ (at H107)", "HSE06": 1.44, "HISS": 1.84, "r²SCAN": 1.15}, {"member": "a dangling bond on Si, backed by two Si and one O, 0.4 Å into the Si from interface 1, the upper (001) face of Si under SiO₂ (at H101)", "HSE06": 2.48, "HISS": 2.92, "r²SCAN": 2.16}, {"member": "a dangling bond on Si, backed by two Si and one O, 0.4 Å into the Si from interface 4, the lower (001) face of Si under SiO₂ (at H116)", "HSE06": 2.47, "HISS": 2.9, "r²SCAN": 2.17}], "agreement": {"margin": 0.05, "all methods": {"on_each_member's_sign": {"agree": 4, "disagree": 0}, "on_each_pair's_order": {"agree": 5, "disagree": 0, "too_close_to_tell": 1}}, "HISS against HSE06": {"on_each_member's_sign": {"agree": 4, "disagree": 0}, "on_each_pair's_order": {"agree": 5, "disagree": 0, "too_close_to_tell": 1}, "mean_difference": 0.42, "mean_absolute_difference_as_percent_of_the_mean_size": 20.1, "mean_absolute_difference_in_changes_between_members_as_percent_of_their_mean_size": 3.9}, "r²SCAN against HSE06": {"on_each_member's_sign": {"agree": 4, "disagree": 0}, "on_each_pair's_order": {"agree": 5, "disagree": 0, "too_close_to_tell": 1}, "mean_difference": -0.303, "mean_absolute_difference_as_percent_of_the_mean_size": 14.5, "mean_absolute_difference_in_changes_between_members_as_percent_of_their_mean_size": 2.5}}}]}